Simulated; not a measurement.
{"conductor": "OsSi (CsCl type)", "space_group": "Pm-3m (221)", "shape": "a free-standing wire along [100]", "atoms_in_the_bare_cut's_repeat": "Os2Si2", "nominal_diameter_nm_at_r²SCAN's_lattice": 0.47, "series": ["The wires of OsSi (CsCl type) along [100]"], "about": "The ballistic conductance counts the channels that are open along the current, with the atoms at rest. It's the most that this perfect periodic structure could pass, with ideal contacts, and isn't a resistivity: a real line conducts far less once it's longer than a mean free path, and roughness can scatter its surface's states most.", "method": "Plane-wave PAW DFT in VASP, in r²SCAN, PBEsol, RPBE and PBEsol+SOC, at 450 eV, with the datasets Si and Os, about 11 Å of vacuum and no dipole correction. The structure is r²SCAN's, and in PBEsol and RPBE it's scaled evenly to that method's own bulk volume, without being relaxed again. PBEsol+SOC adds spin–orbit coupling to PBEsol's converged potential, without further self-consistency. The self-consistent run, which gives the work function, has a Gaussian smearing of 0.06 eV, and k-points that span 60 Å or more. In its fixed potential we took the bands and their slopes at 100 k-points in r²SCAN, on a mesh that is 7 times as fine near the Fermi level. Our own script then continued each level linearly across its cell of that mesh, found the chemical potential at 300 K, and averaged the number of open channels over the electrons' energies. The bulk's values are calculated likewise, along the same direction. The nominal diameter and cross-section are those of a cylinder that holds the conductor's atoms at the bulk's mean volume for an atom. The excess energy is at 0 K, over as much of the bulk crystal as its atoms make. 1 fΩ m² is 10⁻¹⁵ Ω m², and one quantum is 77.5 µS.", "structure_found_by": "Of the round cuts of about this diameter through the crystal, we took the one that breaks the fewest bonds for its girth and keeps near the formula, by a count of bonds and not by DFT. It keeps r²SCAN's bulk lattice along its axis, in the shortest repeat. PBEsol relaxed all its atoms, both as cut and from a shaken start with no symmetry. The shaken one ended no lower, to within 4 meV, so r²SCAN then relaxed the other. Longer repeats and other packings weren't searched, so it needn't be the lowest form, and a real wire might reconstruct or break up. r²SCAN's relaxation has 0.1 eV of smearing, and k-points that span 80 Å or more. With those it also tried a start with parallel moments and one with mixed signs. No moment of 0.1 μB stayed that lowers the cell by 3 meV. r²SCAN's final run at that structure had no spin and a conductance along [100] of 1.67 per fΩ m². Another start ended 6 meV lower, with a largest moment of 0.08 μB and a conductance along [100] of 1.51 per fΩ m². On k-points that span 150 Å, a new start gained 12.2 meV at best. We then relaxed it once more, from that other start, with those k-points and the final run's smearing, and with each stage taking the last one's density. It then lay 14 meV below the first of those two states. The results are all at this last structure, where the other methods have no spin, unless a start from r²SCAN's moments, scaled up, ended over 3 meV lower, and a gain of under 30 meV held on denser k-points (PBEsol+SOC had no such start). Another magnetic order may be lower still.", "tests": "Our sums gave free electrons' exact conductance within 1% in one, two and three dimensions, but they can miscount at a node or a small gap, usually upwards, unless the mesh there is very fine. Several metals' bulk conductances are within about 1% of those that a second code, our DFT code, gave by another method, and CoSi's and CuAl2's within 3%. A finer mesh moved most tested bulks' by at most about 1%. In six wires, of Cu, Ru, Mo, NiAl, CoSi and NbAs, a cutoff of 600 eV, 5 Å more vacuum or denser k-points in the self-consistent run moved r²SCAN's conductance by at most 1.3%, its excess energy by 0.2% and its work function by 0.09 eV (2%). Two other settings matter more. ", "lab_check": "The conductance hasn't been checked against measurements. The work functions missed our check, on 24 clean faces of ten elements, in films of 1.5 nm or more, against Derry, Kern and Worth's recommended values (as arXiv:1902.07811 quotes them). On average r²SCAN's were 0.28 eV (5.9%) off, PBEsol's 0.20 eV (4.2%) and RPBE's 0.41 eV (8.7%), mostly too low, where our mark was 5%. Their changes between faces were 38 to 43% off, against a mark of 35%, though about 89% had the right sign.", "doubts": ["Some of these results are doubtful; see the notes after them."], "results": {"r²SCAN": {"ballistic_conductance_along": {"[100]": {"in_quanta_of_2e2_over_h": 3.21, "per_area_of_the_cross_section_per_fOhm_m2": 1.44, "the_bulk's_per_fOhm_m2": 0.434, "over_the_bulk's": 3.32, "quanta_with_the_chemical_potential_shifted_by_eV": {"-0.2": 3.53, "-0.1": 3.57, "+0.1": 3.01, "+0.2": 3.65}, "percent_in_the_up_spin": 53, "conductivity_over_the_bulk's_if_all_states_had_one_lifetime": 1.87}}, "density_of_states_at_the_chemical_potential_per_eV_and_atom_of_the_conductor": 0.596, "the_bulk's_density_of_states": 0.127, "work_function_eV": 4.43, "excess_energy_eV_per_atom": 1.969, "excess_energy_per_nominal_surface_J_m2": 2.91, "moments_in_the_atoms'_spheres_muB": {"least": 0.08, "most": 0.09, "sum": 0.34}}, "PBEsol": {"lengths_scaled_by": 0.9995, "ballistic_conductance_along": {"[100]": {"in_quanta_of_2e2_over_h": 3.83, "per_area_of_the_cross_section_per_fOhm_m2": 1.72, "the_bulk's_per_fOhm_m2": 0.445, "over_the_bulk's": 3.87, "quanta_with_the_chemical_potential_shifted_by_eV": {"-0.2": 3.24, "-0.1": 2.59, "+0.1": 4.0, "+0.2": 4.56}, "conductivity_over_the_bulk's_if_all_states_had_one_lifetime": 1.82}}, "density_of_states_at_the_chemical_potential_per_eV_and_atom_of_the_conductor": 0.821, "the_bulk's_density_of_states": 0.135, "work_function_eV": 4.53, "excess_energy_eV_per_atom": 2.095, "excess_energy_per_nominal_surface_J_m2": 3.1}, "RPBE": {"lengths_scaled_by": 1.0104, "ballistic_conductance_along": {"[100]": {"in_quanta_of_2e2_over_h": 3.94, "per_area_of_the_cross_section_per_fOhm_m2": 1.73, "the_bulk's_per_fOhm_m2": 0.456, "over_the_bulk's": 3.79, "quanta_with_the_chemical_potential_shifted_by_eV": {"-0.2": 3.01, "-0.1": 3.23, "+0.1": 3.99, "+0.2": 4.02}, "conductivity_over_the_bulk's_if_all_states_had_one_lifetime": 1.77}}, "density_of_states_at_the_chemical_potential_per_eV_and_atom_of_the_conductor": 0.894, "the_bulk's_density_of_states": 0.145, "work_function_eV": 4.39, "excess_energy_eV_per_atom": 1.716, "excess_energy_per_nominal_surface_J_m2": 2.49}, "PBEsol+SOC": {"lengths_scaled_by": 0.9995, "ballistic_conductance_along": {"[100]": {"in_quanta_of_2e2_over_h": 3.33, "per_area_of_the_cross_section_per_fOhm_m2": 1.49, "the_bulk's_per_fOhm_m2": 0.355, "over_the_bulk's": 4.21, "quanta_with_the_chemical_potential_shifted_by_eV": {"-0.2": 2.51, "-0.1": 2.07, "+0.1": 3.95, "+0.2": 4.25}, "conductivity_over_the_bulk's_if_all_states_had_one_lifetime": 2.16}}, "density_of_states_at_the_chemical_potential_per_eV_and_atom_of_the_conductor": 0.888, "the_bulk's_density_of_states": 0.122}}, "agreement_on_the_conductance_per_area": {"[100]": {"range_across_methods_as_percent_of_their_mean": 18, "it_is": "above the bulk's in every method"}}, "inside_the_wire": {"about": "In r²SCAN. The shares of the conductance along [100] weigh each state by its projections on the atoms' spheres, which favour d orbitals.", "a_bond_joins_atoms_of_the_ideal_cut_within_A": 3.05, "percent_of_the_bulk's_bonds_lost": 50, "mean_change_in_a_bond's_length_percent": -4.5, "widest_distance_across_between_nuclei_A": 2.7, "percent_of_atoms_that_lost_a_bond": 100, "percent_of_the_conductance_on_those": 100}, "structure_in_r²SCAN": {"repeat_A": [[2.9396, 0.0, 0.0]], "currents'_directions": {"[100]": [1.0, 0.0, 0.0]}, "atoms_A": [["Os", 0.0, 3.475, 4.66], ["Si", 1.47, 4.8, 6.019], ["Si", 1.47, 2.15, 6.019], ["Os", 0.0, 3.475, 7.378]]}, "notes_on_the_results": {"doubts": ["It has moments in r²SCAN, unlike the bulk in these runs. r²SCAN tends to overestimate a metal's moments, so they may be too large or spurious.", "Only r²SCAN's values are of a state with spin, as the other methods' final runs have none, which is part of their spread.", "In r²SCAN two starts ended in different states of the spins, and this is the lowest that we found."]}, "run_times": ["r²SCAN relaxation of a bulk crystal, in VASP, 2 runs (2 atoms): 11 to 23 s each on 16 vCPUs (AMD EPYC, Intel Xeon).", "r²SCAN bands of a bulk crystal, in VASP (2 atoms): 184 s on 16 vCPUs (Intel Xeon).", "PBEsol relaxation of a bulk crystal, in VASP, 2 runs (2 atoms): 5 to 8 s each on 16 vCPUs (AMD EPYC).", "PBEsol bands of a bulk crystal, in VASP (2 atoms): 75 s on 16 vCPUs (AMD EPYC).", "RPBE relaxation of a bulk crystal, in VASP, 2 runs (2 atoms): 6 to 12 s each on 16 vCPUs (AMD EPYC).", "RPBE bands of a bulk crystal, in VASP (2 atoms): 102 s on 16 vCPUs (AMD EPYC).", "PBEsol bands with spin–orbit coupling of a bulk crystal, in VASP (2 atoms): 356 s on 16 vCPUs (AMD EPYC).", "PBEsol relaxation of a wire, in VASP, 2 runs (4 atoms): 20 to 28 s each on 16 vCPUs (AMD EPYC, Intel Xeon).", "r²SCAN relaxation of a wire, in VASP (4 atoms): 83 s on 16 vCPUs (AMD EPYC).", "r²SCAN single point of a wire, in VASP, 8 runs (4 atoms): 29 to 1,392 s each on 16 vCPUs (AMD EPYC, Intel Xeon).", "r²SCAN bands of a wire, in VASP, 2 runs (4 atoms): 145 to 1,981 s each on 16 vCPUs (AMD EPYC).", "r²SCAN single point of a bulk crystal, in VASP (2 atoms): 52 s on 16 vCPUs (AMD EPYC).", "PBEsol bands of a wire, in VASP, 2 runs (4 atoms): 86 to 108 s each on 16 vCPUs (Intel Xeon).", "PBEsol single point of a bulk crystal, in VASP (2 atoms): 23 s on 16 vCPUs (AMD EPYC).", "RPBE bands of a wire, in VASP, 2 runs (4 atoms): 77 to 96 s each on 16 vCPUs (AMD EPYC).", "RPBE single point of a bulk crystal, in VASP (2 atoms): 30 s on 16 vCPUs (AMD EPYC).", "PBEsol bands with spin–orbit coupling of a wire, in VASP, 2 runs (4 atoms): 233 to 327 s each on 16 vCPUs (AMD EPYC).", "r²SCAN relaxation and then bands of a wire, in VASP (4 atoms): 1,698 s on 16 vCPUs (AMD EPYC).", "PBEsol single point of a wire, in VASP (4 atoms): 36 s on 16 vCPUs (Intel Xeon).", "RPBE single point of a wire, in VASP (4 atoms): 60 s on 16 vCPUs (AMD EPYC)."]}